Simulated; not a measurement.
{"formula": "Nb2FeIr5", "space_group": "Amm2", "property": "magnetocrystalline anisotropy and orbital moments", "method": {"name": "r²SCAN with spin–orbit coupling, in the projected form, by second variation, summed by tetrahedra", "program": "dft", "known_error": "On 20 ferromagnetic metals in our tests, given their measured structures and orders, it had the measured easy direction for 16 and the anisotropy constant within a factor of two for 10, but another order can reverse its sign. r²SCAN has no unique form for spins that can tilt. On 60 random magnets with small cells, in the DFT code but with smearing, older PAW data and coarser k-meshes, the spin–orbit part in its multicollinear form, which we trust less, differed from the projected form's by a median of 21%, and had the other sign for 6. In the projected form, second variation came within 10% of self-consistent runs for 56 of the 58 of those that had both."}, "notes": ["With so heavy an element, second variation can be a third off a self-consistent result.", "The anisotropy is for 0 K, and includes the dipolar energy. We haven't tested the orbital moments against measurements.", "An element's sites are numbered as they come in the structure.", "The remaining notes are on the crystal's structure and ground state.", "r²SCAN puts the magnetic metals Cr, Fe and Co too low in energy beside many of their compounds, so one that has been made can seem unstable, most of all where that element is among its competing phases.", "r²SCAN can give a metal moments that are too large, or that the real one lacks, and can choose the wrong order."], "values": {"anisotropy_constant_MJ_per_m3": 0.95, "anisotropy_energy_meV_per_magnetic_atom": 0.7, "easy_axis": "a", "hard_axis": "b", "direction_is_clear_of_the_k_point_error": true, "orbital_moments_μB": {"spins along a": {"Nb1": -0.004, "Nb2": -0.004, "Fe": 0.078, "Ir1": -0.005, "Ir2": 0.009, "Ir3": 0.005}, "spins along c": {"Nb1": 0.007, "Nb2": -0.005, "Fe": 0.089, "Ir1": -0.003, "Ir2": 0.008, "Ir3": -0.013}}}, "structure": {"cell": {"a": 4.446, "b": 5.534, "c": 9.526}, "sites": [["Nb", "2a", 0, 0, 0], ["Nb", "2b", 0.5, 0, 0.3284], ["Fe", "2a", 0, 0, 0.503], ["Ir", "2b", 0.5, 0, 0.8268], ["Ir", "4d", 0, 0.2443, 0.7492], ["Ir", "4e", 0.5, 0.2427, 0.5779]], "relaxed_in": "r²SCAN", "starting_structure": "a calculated one from the Open Quantum Materials Database"}, "ground_state": {"method": "r²SCAN", "program": "dft", "energy_above_hull_meV_per_atom": 38, "magnetic_order": "antiferromagnetic"}, "notes_on_the_results": {"notes": ["In the calculated order, spins are parallel out to 4.45 Å, and opposed in all of the Fe–Fe pairs at 5.51 Å and in none at 5.53 Å. The real crystal's pattern can be another.", "Spin–orbit coupling is added to the collinear state by second variation. In r²SCAN the spin moments within atomic spheres are Nb1 ±0.08, Nb2 ±0.05, Fe ±2.82, Ir2 ±0.08 μB.", "The easiest direction is a. Spins along c cost 0.70 meV per magnetic atom more, and along b, the hardest, 0.87. The barrier between the first two is K = 0.95 MJ/m³, to within about 0.10 from the k-points and how they are summed.", "In meV per magnetic atom, the energy along c less that along a is made of +0.68 from spin–orbit coupling in second variation with smearing, −0.01 from removing the smearing and +0.02 from the dipolar fields between the atoms (without a sample's shape). Half the change in each element's spin–orbit energy is Nb −0.03, Fe −0.73, Ir +1.35. That splits what two elements cause together equally between them, and would add up to the first part if second order were exact.", "Orbital moments are means over a site's atoms, projected on orthogonalised (Löwdin) atomic orbitals, in second variation, and positive where parallel to the atom's spin.", "The dipolar part is summed over the spin density of the run without spin–orbit coupling. It leaves out each atom's field on itself, taking an atom to be all the points that lie nearest to it.", "In its projected form, r²SCAN sees the spin density only along the direction that is being tested, so a tilt of the spins away from that direction has no exchange field.", "By the DFT code's own check, second variation's spin–orbit part may be off even in sign, through terms of higher order in the coupling or too coarse a k-mesh.", "The finest k-mesh has 1,728 points. The directions' energies are summed on it by tetrahedra, which have no smearing but converge more slowly with the k-mesh. The density, the spin and orbital moments and the elements' shares have a Gaussian smearing of 0.1 eV. The PAW data and the cutoff, of 627 eV, are the defaults of the DFT code."]}, "run_times": {"this_property": ["r²SCAN single point (16 atoms, 216 k-points, spin-polarised): 62 s on 8 vCPUs (Intel Xeon).", "NumPy and SciPy, dipolar sum over the spin density: 7 s on 8 vCPUs (Intel Xeon).", "r²SCAN single point with force-theorem magnetic anisotropy, continued from the converged state (16 atoms, 216 k-points, 1,728-point k-mesh for the non-self-consistent bands, spin-polarised): 15 min on 8 vCPUs (Intel Xeon).", "Together these used 2.2 vCPU-hours."]}}